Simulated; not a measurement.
{"formula": "LiTl3U3Se8", "space_group": "R-3m", "property": "electric field gradients and quadrupole couplings", "method": {"name": "r²SCAN+rVV10", "program": "dft", "known_error": "In our tests on 74 crystals, none a known magnet or with a U, 83 quadrupole couplings lay typically 10% from the measured ones, but small ones can be far off, and in four salts with nearly degenerate d orbitals Fe's Mössbauer splittings were mostly 1.6 to 3 times too large."}, "notes": ["The gradients are for atoms at rest. Vzz is the tensor's principal value of largest size. A coupling is the size of eQVzz/h, for the isotope's tabulated quadrupole moment Q (Stone, IAEA, INDC(NDS)-0833, 2021). A site's number counts its element's sites in the structure's order.", "Spin–orbit coupling is left out, which can move the gradients at and beside Tl and U. In our tests it moved some heavy elements' by next to nothing, and Bi's in Bi₂Se₃ by over half.", "We haven't compared a gradient at Tl with measurement, so the known error doesn't cover it.", "The gradients are those of the magnetic state, whose order, uneven filling of the orbitals or slight distortion can give a site a gradient or an asymmetry that the structure's symmetry forbids. Where it makes a site's atoms differ, the largest is given. An NQR line leaves out the hyperfine field of that order, which would split it.", "The remaining notes are on the crystal's structure and ground state.", "A partly filled 5f shell has several states in r²SCAN, and a calculation can end in one that is up to 0.1 eV per atom above the lowest, with another gap and another ranking of the magnetic orders.", "The ground state's moments on uranium are the spins alone, without the orbital moments that spin–orbit coupling brings. The real moments on uranium, and their order, may be quite different, or they may vanish.", "r²SCAN puts the filled 5f levels of uranium too high and the empty ones too low, so the real gap may be much wider than r²SCAN's.", "With spin–orbit coupling a gap in r²SCAN+rVV10 is usually too narrow, so it needn't be nearer the real one than the gap without.", "r²SCAN+rVV10 can choose the wrong magnetic order, or give one to a crystal that really has none."], "caution": "The crystal's structure or ground state is in some doubt; see the notes after the results.", "values": {"sites": {"Li": {"Vzz_1e21_V_per_m2": 0.019, "asymmetry": 0.0, "Vzz_axis": "along c", "isotope": "7Li", "quadrupole_coupling_size_MHz": 0.018, "highest_NQR_line_MHz": 0.009}, "Tl": {"Vzz_1e21_V_per_m2": -5.8, "asymmetry": 0.16}, "U": {"Vzz_1e21_V_per_m2": null}, "Se1": {"Vzz_1e21_V_per_m2": 2.37, "asymmetry": 0.0}, "Se2": {"Vzz_1e21_V_per_m2": 4.47, "asymmetry": 0.66}}}, "structure": {"cell": {"a": 8.264, "c": 22.834}, "sites": [["Li", "3a", 0, 0, 0], ["Tl", "9d", 0.5, 0, 0.5], ["U", "9e", 0.5, 0, 0], ["Se", "6c", 0, 0, 0.2631], ["Se", "18h", 0.1621, 0.8379, 0.5994]], "relaxed_in": "r²SCAN+rVV10", "starting_structure": "a calculated one from the Alexandria database"}, "ground_state": {"method": "r²SCAN+rVV10", "program": "dft", "energy_above_hull_meV_per_atom": 41, "magnetic_order": "antiferromagnetic"}, "notes_on_the_results": {"notes": ["In 10²¹ V/m², Vzz comes out as −3.45 (asymmetry 0.58) at U. That isn't given as a value, since the f shell may be partly filled, and this calculation can't be relied on for which of its orbitals are filled.", "The remaining notes are on the crystal's structure and ground state.", "The ground state's band edges weren't searched for again with spin–orbit coupling, so its gap with that may be too wide."]}, "run_times": {"this_property": ["r²SCAN+rVV10 single point with electric field gradients (30 atoms, 49 k-points, spin-polarised): 94 s on 16 vCPUs (Intel Xeon)."]}}